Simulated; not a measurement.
{"formula": "Ca4BiI5", "space_group": "C2/m", "property": "band gap", "method": {"name": "HSE06, without phonons or spin–orbit coupling, but for the values that name the coupling", "program": "dft", "known_error": "In our tests on 56 compounds of Tl, Pb or Bi, HSE06 without spin–orbit coupling missed the measured gap by 0.5 eV on average, and was usually too wide."}, "notes": ["The change that spin–orbit coupling makes to the gap is from HSE06 made self-consistent with it.", "In our tests on 16 gaps under 4 eV, HSE06 with the coupling was 0.2 eV narrower than measured on average, and it can be 1 eV narrower in an ionic crystal.", "Coordinates of k are in the reciprocal axes of the conventional cell."], "values": {"band_gap_eV": 1.96, "gap_type": "indirect", "valence_top_at": "Γ", "conduction_bottom_at": "zone-boundary point k = (1, 0, 0)", "least_direct_gap_eV": 2.01, "least_direct_gap_at": "zone-boundary point k = (1, 0, 0)", "band_gap_with_spin_orbit_eV": 1.68, "least_direct_gap_with_spin_orbit_eV": 1.76}, "structure": {"cell": {"a": 19.594, "b": 4.524, "c": 8.924, "beta": 104.22}, "sites": [["Ca", "4i", 0.163, 0, 0.0968], ["Ca", "4i", 0.4958, 0, 0.7586], ["Bi", "2a", 0, 0, 0], ["I", "2c", 0, 0, 0.5], ["I", "4i", 0.331, 0, 0.158], ["I", "4i", 0.3293, 0, 0.6577]], "relaxed_in": "r²SCAN+rVV10", "starting_structure": "a calculated one from the Alexandria database"}, "ground_state": {"method": "r²SCAN+rVV10", "program": "dft", "energy_above_hull_meV_per_atom": 6, "band_gap_eV": 1.58, "band_gap_with_spin_orbit_eV": 1.32, "magnetic_order": "none"}, "run_times": {"this_property": ["HSE06 single point with band energies, 2 runs (10 atoms): 12 s (10 k-points, bands at 1 k-point) and 27 s (30 k-points, bands at 5 k-points) on 16 vCPUs (Intel Xeon).", "HSE06+SOC single point with band energies (10 atoms, 10 k-points, bands at 1 k-point): 1.7 min on 16 vCPUs (Intel Xeon).", "Together these used 38 vCPU-minutes."]}}